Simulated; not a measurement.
{"property": "binding energies and charge levels of a defect pair", "host": "bixbyite In₂O₃", "formula": "In2O3", "space_group": "Ia-3", "defect": "C on a site of O next to Ti on a site of In", "symbol": "C_O–Ti_In", "method": "The defects' values and the gaps are calculated by DFT, and not measured. The main ones are the hybrid HSE06's, with PBE0's and r²SCAN's beside them where those were obtained. The program is the DFT code, a plane-wave PAW code, at 420 eV, with one mean-value k-point in each supercell. In every functional the cell is held at r²SCAN's lattice, and the host's sites and the distances between them are r²SCAN's. At each charge r²SCAN relaxed many starts in the small cell (sites, bonds made or broken, spins and random moves), and the best of those in the main cell. HSE06 then relaxed the best few at the charges that might be stable, with further starts where a carrier might settle on one atom. PBE0, whose gap is wider, relaxed HSE06's lowest states again. Charged cells have Kumagai and Oba's correction (Phys. Rev. B 89, 195205), by our own code, with the static permittivity. Band edges are the perfect crystal's in the same functional, a hybrid's from a coarse mesh plus r²SCAN's change to a fine one, and they aren't shifted to the measured gap. As a check of the size, r²SCAN's lowest structures were relaxed again in the large cell. There is no spin–orbit coupling, dispersion term or vibrational energy. Each run's spin is collinear and fixed. Open shells with no net spin were tried only on dangling bonds in a covalent crystal, or where some moments had turned over by themselves. Holes on separate anions were mostly tried only with parallel spins, so their net spin is undecided.", "known_error": "Against 60 measured levels of pairs, most of them in Si and none a deep one in an oxide, this method's HSE06 missed by 0.09 eV on average and by at most 0.42, so close levels or spins may be in the wrong order, and 14 of the 60 came out metastable or at or beyond a band's edge. Against 18 measured binding energies HSE06 missed by 0.21 eV on average and by at most 0.74, nearly always binding too strongly. Other functionals' values weren't checked against measurements. Levels in wide-gap oxides and nitrides are probably less sure, since they move with the share of exact exchange. The large cell moved about 95% of r²SCAN's levels and bindings by 0.09 eV or less, though it tends to move a layered host's further. Searching 61 defects again, with three times the random moves, found a lower state in HSE06 for 5 of them, by 0.2 to 0.5 eV, and at 7 of 183 stable charges.", "definitions": "The two parts are nearest neighbours of their kinds of site, except where an atom has left its site and joins them, and an interstitial lies beside its partner or on an atom beside it. A binding energy is the separate parts' energy less the pair's, so it's positive where they attract. At a fixed charge the parts share it in the cheapest way that their counted states allow, which may leave a hole (h⁺) or an electron (e⁻) to the crystal. At a given Fermi level each has its own stable charge, and electrons come and go at that level. A neutral defect is the lowest of its neutral state and its charged ones with their carriers given to the crystal, at the band's edge or self-trapped. Each charge has the lowest sites, shape and spin that were found for it, so a level may join states on unlike sites. Levels are thermodynamic. Stable charges, structures and unlabelled values are HSE06's. A level at or just beyond an edge is of a localised state, and may lie inside the real gap, above all where HSE06's is too narrow. Another functional's values are for the same charges, from its own valence band, and may lie outside its own gap. They're left out where no such state was obtained in it, or its lowest isn't counted. A state isn't counted if a carrier has over 30% of its weight spread on the far half of the atoms, so shallow, hydrogen-like levels are missing, and such a donor or acceptor shows as charged across the gap. Nor is one in which the host breaks down at an extreme charge, by joining its anions with more holes than the parts bring or by further atoms leaving their sites, though most that have a milder charge's shape do count, as do most pairs with v_O at +2. Such states weren't searched in full. A state's energy is its cell's less the perfect cell's, with its electrons exchanged at the valence band's top and no reservoir for its atoms. Its nearest atoms are in Å from its middle. An atom's moment is the spin in its share of the cell, which can be a neighbour's dangling bond's. A small v is a vacancy.", "notes_with_values_in_HSE06_unless_they_name_another_method": ["Some of these results are doubtful; see the notes after them."], "band_gap_eV": {"HSE06": 2.6, "PBE0": 3.3, "r2SCAN": 1.66}, "binding_energies": {"at_fixed_charge": [{"reaction": "C_O(+6) + Ti_In(+1) → C_O–Ti_In(+7)", "binding_eV": {"HSE06": -1.03, "PBE0": -1.03, "r2SCAN": -0.87, "r2SCAN_in_the_large_cell": -0.86}}, {"reaction": "C_O(+4) + Ti_In(+1) → C_O–Ti_In(+5)", "binding_eV": {"HSE06": -0.64, "PBE0": -0.65, "r2SCAN": -0.79, "r2SCAN_in_the_large_cell": -0.79}}, {"reaction": "C_O(+2) + Ti_In(+1) + e⁻ → C_O–Ti_In(+2)", "binding_eV": {"HSE06": 0.43}}, {"reaction": "C_O(+2) + Ti_In(+1) + 2 e⁻ → C_O–Ti_In(+1)", "binding_eV": {"HSE06": 0.62}}], "by_fermi_level_in_HSE06": [{"fermi_level": "the host's own trapped hole's", "reaction": "C_O(+6) + Ti_In(+1) → C_O–Ti_In(+7)", "doubt": "Undecided, since in HSE06 it would move by -0.7 eV with the rearranged states that aren't counted.", "binding_eV": {"HSE06": -1.03}}, {"fermi_level": "mid-gap", "reaction": "C_O(+6) + Ti_In(+1) + 2 e⁻ → C_O–Ti_In(+5)", "binding_eV": {"HSE06": -0.72}}, {"fermi_level": "the conduction band's bottom", "reaction": "C_O(+2) + Ti_In(+1) + 2 e⁻ → C_O–Ti_In(+1)", "binding_eV": {"HSE06": 0.62}}], "between_neutral_defects_in_HSE06": {"binding_eV": {"HSE06": 0.62}, "with_their_carriers_in_the_crystal": ["C_O–Ti_In(+1)", "C_O(+2)", "Ti_In(+1)"]}}, "stable_charges_in_HSE06": [7, 5, 2, 1], "charge_transition_levels": [{"transition": "(+7/+5)", "above_valence_band_eV": {"HSE06": 1.15, "PBE0": 1.53, "r2SCAN": 0.35, "r2SCAN_in_the_large_cell": 0.38}, "below_conduction_band_in_HSE06_eV": 1.45}, {"transition": "(+5/+2)", "above_valence_band_eV": {"HSE06": 2.01, "PBE0": 2.39, "r2SCAN": 1.13, "r2SCAN_in_the_large_cell": 1.17}, "below_conduction_band_in_HSE06_eV": 0.6}, {"transition": "(+2/+1)", "above_valence_band_eV": {"HSE06": 2.41, "PBE0": 2.79, "r2SCAN": 1.66, "r2SCAN_in_the_large_cell": 1.66}, "below_conduction_band_in_HSE06_eV": 0.2}], "levels_of_metastable_charges_between": [{"transition": "(+7/+6)", "above_valence_band_eV": {"HSE06": 1.68}, "below_conduction_band_in_HSE06_eV": 0.93}, {"transition": "(+6/+5)", "above_valence_band_eV": {"HSE06": 0.62}, "below_conduction_band_in_HSE06_eV": 1.98}, {"transition": "(+5/+4)", "above_valence_band_eV": {"HSE06": 2.11, "r2SCAN": 1.15}, "below_conduction_band_in_HSE06_eV": 0.49}, {"transition": "(+4/+3)", "above_valence_band_eV": {"HSE06": 1.97, "r2SCAN": 1.25}, "below_conduction_band_in_HSE06_eV": 0.64}, {"transition": "(+3/+2)", "above_valence_band_eV": {"HSE06": 1.94, "r2SCAN": 0.98}, "below_conduction_band_in_HSE06_eV": 0.67}], "parts_alone": {"C_O": {"stable_charges_in_HSE06": [6, 4, 2], "charge_transition_levels": [{"transition": "(+6/+4)", "above_valence_band_eV": {"HSE06": 1.34, "PBE0": 1.72, "r2SCAN": 0.39, "r2SCAN_in_the_large_cell": 0.41}, "below_conduction_band_in_HSE06_eV": 1.26}, {"transition": "(+4/+2)", "above_valence_band_eV": {"HSE06": 2.24, "PBE0": 2.63, "r2SCAN": 1.45}, "below_conduction_band_in_HSE06_eV": 0.36}], "levels_of_metastable_charges_between": [{"transition": "(+6/+5)", "above_valence_band_eV": {"HSE06": 1.45, "PBE0": 1.84, "r2SCAN": 0.59, "r2SCAN_in_the_large_cell": 0.53}, "below_conduction_band_in_HSE06_eV": 1.16}, {"transition": "(+5/+4)", "above_valence_band_eV": {"HSE06": 1.24, "PBE0": 1.6, "r2SCAN": 0.19, "r2SCAN_in_the_large_cell": 0.3}, "below_conduction_band_in_HSE06_eV": 1.36}, {"transition": "(+3/+2)", "above_valence_band_eV": {"HSE06": 1.51, "r2SCAN": 0.74}, "below_conduction_band_in_HSE06_eV": 1.1}], "levels_at_or_just_beyond_an_edge_in_HSE06": [{"transition": "(+2/-1)", "above_valence_band_eV": {"HSE06": 2.73, "PBE0": 3.11, "r2SCAN": 1.87}, "below_conduction_band_in_HSE06_eV": -0.13, "below_conduction_band_in_PBE0_eV": 0.19}]}, "Ti_In": {"stable_charges_in_HSE06": [1], "charge_transition_levels": []}}, "states": [{"method": "HSE06", "charge": 7, "stable_for_fermi_levels_eV": [0.0, 1.15], "net_spin_μB": 0, "structure": "One O lies between the sites, with 1 C at 1.26 Å, 3 O at 2.22 to 2.76 Å and 3 In at 2.26 to 2.80 Å. One C lies between the sites, with 3 O at 1.26 to 1.29 Å and 1 Ti at 2.45 Å. One Ti lies 0.37 Å from a 6-fold site of In, with 6 O at 1.82 to 2.15 Å and 1 C at 2.45 Å. A 4-fold site of O is empty, 1.11 Å from the O, 2.26 Å from the C and 4.64 Å from the Ti. A 4-fold site of O is empty, 2.72 Å from the O, 3.16 Å from the C and 4.22 Å from the Ti. The two empty sites are 3.33 Å apart. Of the host's other atoms, these have drawn apart: In–O from 2.18 to 2.89 Å.", "energy_eV": {"HSE06": 3405.762}, "of_which_Kumagai_Oba_correction_eV": 6.349, "nearest_atoms": ["O -0.09 -0.05 0.93", "C 0.46 -0.73 0.02", "Ti 0.83 -1.33 -2.33", "O 1.57 -0.41 -0.53", "O -0.09 -1.78 -0.47", "O 1.96 -2.74 -2.57", "O 2.10 -0.16 -3.13", "O -0.57 -2.37 -3.07", "O -0.45 0.30 -2.56", "In 1.28 1.66 1.47", "In -2.00 -1.70 0.98", "In -2.19 1.14 -1.69", "In 0.87 -1.38 3.19", "In -1.82 3.52 1.02", "In 0.95 3.99 -1.41", "In -1.56 1.42 3.67", "O -3.05 2.60 -0.44", "O -0.25 -0.11 4.39", "O -0.56 4.74 -0.10", "O -0.58 -2.67 2.20", "O 2.09 2.57 -0.12", "O 2.24 0.15 2.39", "O -0.28 2.62 2.29", "O -2.85 -0.10 0.01"]}, {"method": "HSE06", "charge": 6, "stable_for_fermi_levels_eV": null, "net_spin_μB": 1, "structure": "One C lies between the sites, with 3 O at 1.27 to 1.28 Å and 1 Ti at 2.61 Å. One Ti lies 0.38 Å from a 6-fold site of In, with 6 O at 1.80 to 2.25 Å and 1 C at 2.61 Å. A 4-fold site of O is empty, 3.06 Å from the C and 4.48 Å from the Ti. Those two atoms are 2.61 Å apart. Of the host's other atoms, these have drawn apart: In–O from 2.21 to 3.33 Å. Its largest moments, in μB, are 0.15 on In, 0.13 on In and 0.10 on In.", "energy_eV": {"HSE06": 3407.437}, "of_which_Kumagai_Oba_correction_eV": 4.847}, {"method": "HSE06", "charge": 5, "stable_for_fermi_levels_eV": [1.15, 2.01], "net_spin_μB": 0, "structure": "One O lies between the sites, with 1 C at 1.27 Å, 4 O at 2.20 to 2.69 Å and 3 In at 2.20 to 2.49 Å. One Ti lies on a 6-fold site of In, with 5 O at 1.80 to 2.05 Å. One C lies between the sites, with 3 O at 1.27 to 1.29 Å and 1 In at 2.58 Å. A 4-fold site of O is empty, 1.01 Å from the O, 4.17 Å from the Ti and 2.27 Å from the C. A 4-fold site of O is empty, 3.02 Å from the O, 2.39 Å from the Ti and 3.49 Å from the C. The two empty sites are 2.96 Å apart.", "energy_eV": {"HSE06": 3408.062}, "of_which_Kumagai_Oba_correction_eV": 3.182, "nearest_atoms": ["O 1.43 -0.32 0.27", "Ti -2.95 1.36 0.20", "C 2.02 -0.91 -0.68", "O 1.58 -2.00 -1.19", "O 3.05 -0.37 -1.22", "In -0.78 -1.31 0.24", "O -4.14 2.54 0.89", "O -3.91 0.42 -1.18", "O -3.62 -0.03 1.41", "O -1.88 2.41 -1.13", "O -1.54 2.14 1.48", "In 2.49 1.61 0.28", "In -0.50 1.33 -2.48", "In -2.84 -1.30 -2.13", "In 2.34 -1.32 2.35", "In -0.05 1.42 2.82", "In 2.36 -1.30 -3.21", "O 1.25 -0.09 3.63", "O 0.85 -2.66 1.46", "O -1.74 -0.12 -3.47", "O 3.67 0.31 1.50", "O -1.40 -2.75 -1.31", "O 1.21 2.63 1.53", "O 3.69 -2.46 1.08", "O 0.99 2.24 -1.26"], "next_state_found": {"method": "HSE06", "higher_by_eV": {"HSE06": 0.18}, "net_spin_μB": 0, "structure": "One C lies between the sites, with 2 O at 1.26 to 1.29 Å and 1 In at 2.26 Å. One Ti lies 0.37 Å from a 6-fold site of In, with 5 O at 1.74 to 2.15 Å. A 4-fold site of O is empty, 2.14 Å from the C and 2.41 Å from the Ti. Those two atoms are 2.96 Å apart. Of the host's other atoms, these have drawn apart: In–O from 2.18 to 2.95 Å, In–O from 2.23 to 3.06 Å and O–In from 2.23 to 2.96 Å."}}, {"method": "HSE06", "charge": 4, "stable_for_fermi_levels_eV": null, "net_spin_μB": 1, "structure": "One C lies between the sites, with 2 O at 1.33 to 1.34 Å and 1 Ti at 2.13 Å. One Ti lies 0.31 Å from a 6-fold site of In, with 5 O at 1.95 to 2.04 Å and 1 C at 2.13 Å. One O lies between the sites, with 1 C at 1.33 Å, 3 In at 2.18 to 2.81 Å and 2 O at 2.21 to 2.71 Å. A 4-fold site of O is empty, 1.31 Å from the C, 2.38 Å from the Ti and 2.12 Å from the O. A 4-fold site of O is empty, 2.69 Å from the C, 4.57 Å from the Ti and 1.41 Å from the O. The two empty sites are 3.30 Å apart. Its largest moments, in μB, are 0.34 on C, 0.32 on Ti and 0.10 on O.", "energy_eV": {"HSE06": 3410.173}, "of_which_Kumagai_Oba_correction_eV": 2.105}, {"method": "HSE06", "charge": 3, "stable_for_fermi_levels_eV": null, "net_spin_μB": 0, "structure": "One C lies between the sites, with 2 O at 1.39 to 1.42 Å, 1 Ti at 2.04 Å and 1 In at 2.39 Å. One Ti lies on a 6-fold site of In, with 5 O at 1.97 to 2.05 Å and 1 C at 2.04 Å. One O lies between the sites, with 1 C at 1.42 Å, 2 In at 2.13 to 2.19 Å and 2 O at 2.26 to 2.71 Å. A 4-fold site of O is empty, 1.18 Å from the C, 2.32 Å from the Ti and 2.06 Å from the O. A 4-fold site of O is empty, 2.82 Å from the C, 4.50 Å from the Ti and 1.45 Å from the O. The two empty sites are 3.30 Å apart. Of the host's other atoms, these have drawn apart: In–O from 2.18 to 2.84 Å.", "energy_eV": {"HSE06": 3412.14}, "of_which_Kumagai_Oba_correction_eV": 1.153}, {"method": "HSE06", "charge": 2, "stable_for_fermi_levels_eV": [2.01, 2.41], "net_spin_μB": 1, "structure": "One C lies 0.75 Å from a 4-fold site of O, with 1 O at 1.36 Å, 1 Ti at 1.99 Å and 2 In at 2.40 to 2.46 Å. One Ti lies 0.30 Å from a 6-fold site of In, with 5 O at 1.97 to 2.06 Å and 1 C at 1.99 Å. Those two atoms are 1.99 Å apart. Of the host's other atoms, these have drawn apart: In–O from 2.23 to 3.11 Å. Its largest moments, in μB, are 0.56 on C and 0.18 on O.", "energy_eV": {"HSE06": 3414.077}, "of_which_Kumagai_Oba_correction_eV": 0.505, "nearest_atoms": ["C -0.21 -0.25 0.94", "Ti 0.21 0.25 -0.94", "O 0.71 0.75 0.93", "O 1.49 -1.17 -1.42", "O -1.15 -0.89 -1.81", "O -0.99 1.76 -1.41", "O 1.68 1.49 -1.71", "In 0.30 -2.19 2.26", "In -2.25 0.00 2.28", "In -1.97 -2.30 -0.36", "O -1.07 -1.25 3.68"]}, {"method": "HSE06", "charge": 1, "stable_for_fermi_levels_eV": [2.41, 2.6], "net_spin_μB": 0, "structure": "One Ti lies on a 6-fold site of In, with 1 C at 1.93 Å and 5 O at 1.99 to 2.10 Å. One C lies 0.74 Å from a 4-fold site of O, with 1 O at 1.49 Å, 1 Ti at 1.93 Å and 2 In at 2.29 Å. Those two atoms are 1.93 Å apart. Of the host's other atoms, these have drawn apart: In–O from 2.23 to 3.03 Å.", "energy_eV": {"HSE06": 3416.485}, "of_which_Kumagai_Oba_correction_eV": 0.114, "nearest_atoms": ["Ti -0.22 -0.24 -0.91", "C 0.22 0.24 0.91", "O -0.79 -0.85 0.93", "O 1.12 0.88 -1.85", "O -1.54 1.18 -1.50", "O 0.98 -1.77 -1.49", "O -1.68 -1.48 -1.78", "In -0.36 2.11 2.09", "In 2.15 -0.03 2.11", "O 1.02 1.25 3.62", "In 1.95 2.30 -0.44"], "next_state_found": {"method": "HSE06", "higher_by_eV": {"HSE06": 1.02}, "net_spin_μB": 2, "structure": "One C lies 0.36 Å from a 4-fold site of O, with 1 Ti at 2.08 Å, 3 In at 2.27 to 2.44 Å and 4 O at 2.62 to 2.92 Å. One Ti lies on a 6-fold site of In, with 5 O at 1.90 to 2.20 Å and 1 C at 2.08 Å. Those two atoms are 2.08 Å apart. Its largest moments, in μB, are 1.38 on C, 0.10 on O and 0.10 on O."}}, {"method": "HSE06", "charge": 0, "stable_for_fermi_levels_eV": null, "net_spin_μB": 1, "structure": "One C lies 0.30 Å from a 4-fold site of O, with 1 Ti at 2.03 Å, 3 In at 2.18 to 2.41 Å and 2 O at 2.64 to 2.75 Å. One Ti lies on a 6-fold site of In, with 5 O at 1.92 to 2.20 Å and 1 C at 2.03 Å. Those two atoms are 2.03 Å apart. Its largest moments, in μB, are 0.69 on C and 0.10 on O.", "energy_eV": {"HSE06": 3419.587}, "of_which_Kumagai_Oba_correction_eV": 0}, {"method": "HSE06", "charge": -1, "stable_for_fermi_levels_eV": null, "net_spin_μB": 0, "structure": "One C lies on a 4-fold site of O, with 1 Ti at 1.94 Å, 3 In at 2.15 to 2.23 Å and 1 O at 2.76 Å. One Ti lies on a 6-fold site of In, with 1 C at 1.94 Å and 5 O at 1.98 to 2.26 Å. Those two atoms are 1.94 Å apart.", "energy_eV": {"HSE06": 3422.434}, "of_which_Kumagai_Oba_correction_eV": 0.166}], "search": {"charges_tried": [-3, -2, -1, 0, 1, 2, 3, 4, 5, 6, 7, 8], "r2SCAN_relaxations_in_the_small_cell": 659, "r2SCAN_relaxations_in_the_main_cell": 65, "HSE06_relaxations": 28}, "host_crystal": {"lattice": "relaxed in r²SCAN", "primitive_cell_Å": ["5.0785 5.0785 5.0785", "5.0785 -5.0785 -5.0785", "-5.0785 5.0785 -5.0785"], "atoms_Å": ["In 0.0000 0.0000 0.0000", "In 0.0000 5.0785 0.0000", "In 0.0000 0.0000 -5.0785", "In 5.0785 0.0000 0.0000", "In -2.1945 5.0785 -2.5393", "In 7.2731 0.0000 -2.5393", "In 2.1945 0.0000 -2.5393", "In 2.8840 5.0785 -2.5393", "In 2.5393 2.8840 0.0000", "In 2.5393 2.1945 -5.0785", "In 7.6178 2.1945 0.0000", "In -2.5393 2.8840 -5.0785", "In 0.0000 2.5393 -7.2731", "In 5.0785 2.5393 2.1945", "In 5.0785 2.5393 -2.8840", "In 0.0000 2.5393 -2.1945", "O 0.9685 1.4232 -3.7361", "O 4.1100 3.6553 -1.3424", "O -0.9685 3.6553 -3.7361", "O 6.0471 1.4232 -1.3424", "O 0.9685 8.7339 -1.3424", "O 4.1100 -3.6553 -3.7361", "O -0.9685 6.5017 -1.3424", "O 6.0471 -1.4232 -3.7361", "O 1.3424 6.0471 -3.6553", "O 3.7361 -0.9685 -1.4232", "O 1.3424 4.1100 -1.4232", "O 3.7361 0.9685 -3.6553", "O 3.7361 6.0471 3.6553", "O 1.3424 -0.9685 -8.7339", "O 3.7361 4.1100 1.4232", "O 1.3424 0.9685 -6.5017", "O 1.4232 6.4210 0.9685", "O 3.6553 -1.3424 -6.0471", "O 3.6553 6.4210 -0.9685", "O 1.4232 -1.3424 -4.1100", "O 3.6553 3.7361 -4.1100", "O 1.4232 1.3424 -0.9685", "O 1.4232 3.7361 -6.0471", "O 3.6553 1.3424 0.9685"], "static_permittivity_in_r2SCAN_xx_yy_zz": [10.5, 10.5, 10.5], "supercells": {"small": {"atoms": 80, "nearest_image_Å": 10.2}, "main": {"atoms": 160, "nearest_image_Å": 14.4, "matrix": [[-1, 1, 0], [-1, -1, -2], [-1, -2, -1]], "k_point": [-0.02, 0.52, -0.25]}, "large": {"atoms": 320, "nearest_image_Å": 17.6}}}, "notes_on_the_results": {"notes_with_values_in_HSE06_unless_they_name_another_method": ["C_O–Ti_In(+7) has rearranged so that its parts' sites are 4.03 Å apart, against 2.14 Å for the nearest such sites, so its binding and levels aren't those of a plain pair on nearest sites.", "C_O–Ti_In(+7) has more of the host's atoms off their sites than at -1, so its further carriers may be held by the rearranged host as much as by the defect.", "C_O–Ti_In(+7) moves, in r²SCAN, by -0.23 eV in the large cell, so its energy isn't converged with the size.", "C_O–Ti_In(+7) has a charge correction of 6.3 eV, so its energy is less sure.", "C_O–Ti_In(+7) fits a point charge poorly, so its correction may be off by 0.3 eV, by a rough estimate.", "C_O–Ti_In(+5) has more of the host's atoms off their sites than at -1, so its further carriers may be held by the rearranged host as much as by the defect.", "C_O–Ti_In(+5) has a charge correction of 3.2 eV, so its energy is less sure.", "C_O–Ti_In(+5) fits a point charge poorly, so its correction may be off by 0.2 eV, by a rough estimate.", "C_O(+6) moves, in r²SCAN, by -0.20 eV in the large cell, so its energy isn't converged with the size.", "C_O(+6) has a charge correction of 5.0 eV, so its energy is less sure.", "C_O(+6) fits a point charge poorly, so its correction may be off by 0.3 eV, by a rough estimate.", "C_O(+4) has a state in which atoms of the host have joined or left their sites, which isn't counted, whether the host or a guest holds the further holes. It would lie under the less positive charges for a Fermi level below 2.35 eV. The state that is given lies 0.23 eV above it.", "Ti_In(+3) has a state in which atoms of the host have joined or left their sites to take the further holes, which isn't counted. It would lie under the less positive charges for a Fermi level below 0.45 eV.", "In HSE06 the host traps a hole by itself, 0.11 eV from the band's edge, so a further one that a defect holds no more than 0.05 eV deeper isn't counted."]}, "run_times": ["search of many r²SCAN relaxations, four at a time, in the small cell, 16 runs (80 atoms): 511 to 2,356 s each on 16 vCPUs (AMD EPYC).", "r²SCAN relaxation, in the main cell, 74 runs: 49 to 294 s each on 8 vCPUs (AMD EPYC).", "HSE06 band edges, in the primitive cell (40 atoms): 15 s on 32 vCPUs (AMD EPYC).", "r²SCAN band edges, in the primitive cell, 2 runs (40 atoms): 7 to 12 s each on 32 vCPUs (AMD EPYC).", "HSE06 relaxation, in the main cell, 29 runs: 6 to 18 s each on one H100.", "r²SCAN relaxation, in the large cell: 54 s on 32 vCPUs (AMD EPYC).", "r²SCAN relaxation, in the large cell, 5 runs: 7 to 10 s each on one H100.", "PBE0 relaxation, in the main cell, 6 runs: 7 to 10 s each on one H100.", "PBE0 band edges, in the primitive cell (40 atoms): 12 s on 32 vCPUs (AMD EPYC)."]}